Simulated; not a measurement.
{"formula": "(NH4)2MoO4", "space_group": "C2/m", "property": "relaxed structure and formation energy", "method": {"name": "r²SCAN+rVV10", "program": "dft", "known_error": "On molecular and organic crystals with hydrogen in our tests, none with a Hubbard U, it put 14 formation energies 0.1 eV per atom below their measured enthalpies, and made volumes 5% too small, on average. Its competing phases and elements may have used any of our builds. Put on one zero, their energies agreed within 0.13 meV per atom in nine of ten, but about one magnetic run in fifty ended in another state."}, "notes": ["The hull is built from a list of measured and predicted phases of these elements, in the same method. Most of those were relaxed by a learned potential and then loosely by DFT, which in a few left the potential's cell as it was.", "In our tests the cohesive energies of 22 transition metals missed by 0.4 eV per atom on average, and a compound carries its elements' errors in proportion.", "The formation energy leaves out zero-point energy, which matters with so much hydrogen, and in our tests those of compounds rich in N–H bonds lay 0.06 to 0.19 eV per atom below their measured enthalpies.", "The cohesive energy is relative to free atoms, and not to free molecules.", "A label such as N1 counts that element's sites, in the structure's order.", "In a crystal of molecules, the gap in r²SCAN+rVV10 was typically 35 to 45% narrower than by G₀W₀ in our tests."], "values": {"formation_energy_eV_per_atom": -1.032, "energy_above_hull_meV_per_atom": 0, "cohesive_energy_eV_per_atom": 4.08, "band_gap_eV": 4.86, "gap_is_direct": false, "least_direct_gap_eV": 4.99, "density_g_per_cm3": 2.34, "volume_Å3_per_atom": 9.28, "magnetic_order": "none", "dimensions_of_bonding": 0, "is_polar": false, "nearest_neighbours_Å": {"N–H": 1.03, "H–O": 1.73, "Mo–O": 1.77}, "neighbours": {"N1 and N2": "4 H at 1.03 to 1.04 Å", "H1, H2, H4, H5 and H6": "1 N at 1.03 to 1.04 Å, facing 1 O at 1.79 to 1.85 Å (N–H···O 151 to 180°)", "H3": "1 N at 1.04 Å, facing 1 O at 1.73 Å (N–H···O 170°)", "Mo": "4 O at 1.77 Å [MoO₄ tetrahedron]", "O1 and O3": "1 Mo at 1.77 Å", "O2": "1 H at 1.73 Å (bonded to another atom) and 1 Mo at 1.77 Å"}, "shortest_distances_of_other_pairs_Å": {"Mo–Mo": 4.0}, "lowest_mixture_of_other_formulas": [{"formula": "NH3·H2O", "space_group": "Pbca", "share_of_atoms": 0.622, "formation_energy_eV_per_atom": -0.675}, {"formula": "MoO2", "space_group": "P2_1/c", "share_of_atoms": 0.2, "formation_energy_eV_per_atom": -2.156, "structure_is_from": "the Materials Project"}, {"formula": "H2O", "space_group": "R-3", "share_of_atoms": 0.133, "formation_energy_eV_per_atom": -1.067, "structure_is_from": "the Materials Project"}, {"formula": "N2", "space_group": "P4_2/mnm", "share_of_atoms": 0.044, "formation_energy_eV_per_atom": -0.047, "structure_is_from": "the Materials Project"}], "energy_above_that_mixture_meV_per_atom": -36}, "measured": ["Measured on (NH4)2MoO4 (monoclinic): density 2.28 g/cm³.", "Measured on (NH4)2MoO4 (phase not stated): density 2.276 g/cm³ (298 K).", "Measured on (NH4)2MoO4 (phase not stated): density 2.27 g/cm³ (298 K)."], "structure": {"cell": {"a": 12.609, "b": 6.515, "c": 7.641, "beta": 117.53}, "sites": [["N", "4i", 0.0214, 0, 0.2684], ["N", "4i", 0.3323, 0, 0.7616], ["H", "4i", 0.0787, 0, 0.2056], ["H", "4i", 0.0652, 0, 0.8452], ["H", "4i", 0.3599, 0, 0.9126], ["H", "4i", 0.4087, 0, 0.7441], ["H", "8j", 0.0401, 0.1273, 0.3586], ["H", "8j", 0.2211, 0.3743, 0.3049], ["Mo", "4i", 0.3337, 0, 0.2775], ["O", "4i", 0.1821, 0, 0.0947], ["O", "4i", 0.4302, 0, 0.1677], ["O", "8j", 0.1419, 0.2791, 0.5746]], "relaxed_in": "r²SCAN+rVV10", "before_relaxation": {"source": "a calculated one from the Materials Project", "space_group": "C2/m", "cell": {"a": 12.763, "b": 6.669, "c": 7.848, "beta": 117.18}, "sites": [["N", "4i", 0.0095, 0, 0.2629], ["N", "4i", 0.3409, 0, 0.76], ["H", "4i", 0.0672, 0, 0.2022], ["H", "4i", 0.0763, 0, 0.8498], ["H", "4i", 0.3619, 0, 0.9058], ["H", "4i", 0.4203, 0, 0.752], ["H", "8j", 0.0265, 0.1255, 0.3497], ["H", "8j", 0.2104, 0.3758, 0.3077], ["Mo", "4i", 0.3304, 0, 0.2785], ["O", "4i", 0.1764, 0, 0.108], ["O", "4i", 0.4218, 0, 0.1579], ["O", "8j", 0.1417, 0.2795, 0.5756]]}}, "notes_on_the_results": {"notes": ["DFT reaches this structure both by itself and after a learned potential has taken the relaxation's first steps. No distortion of lower symmetry was looked for, except any that an order of spins or orbitals brings, so the crystal may be unstable against one.", "The strongest bonds, judged by their lengths, form separate NH₄ and MoO₄ groups, and the shortest contact between those is H–O at 1.73 Å. Between atoms other than H it is N–O at 2.76 Å.", "The formation energy is relative to N₂ molecules, H₂ molecules, bcc Mo and O₂ molecules.", "Another structure of this formula, one from the Materials Project in space group P2_1/c, lies 5 meV per atom below the crystal, which counts as a tie, and its volume is about 6% smaller.", "No moments survive from a start with parallel spins.", "The band gap is indirect, from the zone-boundary point k = (1, 0, −0.5) to Γ. The least direct gap lies at a point near k = (0.32, 0, −0.09). Here k is in the reciprocal axes of the conventional cell."]}, "run_times": {"relaxation_and_ground_state": ["r²SCAN+rVV10 single point, 2 runs (30 atoms, 36 k-points, spin-polarised): 7 to 8 s each on 16 vCPUs (AMD EPYC).", "r²SCAN+rVV10 relaxation, 4 runs (30 atoms): from 8 s (3×3×3 k-mesh, 6 steps) to 12 s (36 k-points, 9 steps) on 16 vCPUs (AMD EPYC), summing to 39 s.", "r²SCAN+rVV10 single point with band energies, 3 runs (30 atoms, 36 k-points): from 4 s (bands at 29 k-points) to 8 s (bands at 79 k-points) on 16 vCPUs (AMD EPYC), summing to 17 s.", "Together these used 19 vCPU-minutes."]}}